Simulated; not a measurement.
{"formula": "Li3LuAs2", "space_group": "P-3m1", "property": "Bader charges", "method": {"name": "r²SCAN, with Bader's analysis of the density", "program": "our DFT code", "known_error": "In our tests on over 100 crystals, our DFT code's and VASP's mean charges of an element differed by 0.01 e in the median, and by about 0.3 e at most, in perchlorates, where our DFT code's match a calculation with all the electrons."}, "notes": ["A Bader charge is not an oxidation state: in a salt it's usually smaller, and in an alloy it also counts how the atoms share the space.", "Our own script averages the atoms' charges, and gives any maximum of the density on a bond between two like atoms of a non-metal or metalloid to those atoms."], "caution": "The crystal's structure or ground state is in some doubt; see the notes after the results.", "values": {"mean_charges_e": {"Li": 0.85, "Lu": 1.79, "As": -2.17}, "mean_basin_volumes_Å3": {"Li": 3.5, "Lu": 15.4, "As": 37.4}}, "structure": {"cell": {"a": 4.176, "c": 6.671}, "sites": [["Li", "1a", 0, 0, 0], ["Li", "2d", "1/3", "2/3", 0.1497], ["Lu", "1b", 0, 0, 0.5], ["As", "2d", "1/3", "2/3", 0.7464]], "relaxed_in": "r²SCAN", "starting_structure": "a calculated one, made by putting other elements into a structure from the Materials Project or the Crystallography Open Database and relaxing it with the learned potential PET-OMat"}, "ground_state": {"method": "r²SCAN", "program": "our DFT code", "energy_above_hull_meV_per_atom": 4, "magnetic_order": "none"}, "notes_on_the_results": {"notes": ["The remaining notes are on the crystal's structure and ground state.", "In r²SCAN, a gap as narrow as this crystal's is often half the real one, or less."]}, "run_times": {"this_property": ["Our DFT code, r²SCAN single point with Bader charges (6 atoms, 450 k-points): 13 s on 4 vCPUs (Intel Xeon)."]}}